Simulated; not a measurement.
{"formula": "Sr2ScWO6", "space_group": "R-3", "property": "Raman spectrum", "method": {"name": "harmonic modes at Γ, from force constants by displacements in r²SCAN+U", "program": "The DFT code, with our own scripts for the modes and their symmetries", "known_error": "In our tests on 11 magnets with a gap, ten of them with a U, half of 62 measured Raman lines were met within 1.2%, and nine in ten within 3.8%."}, "notes": ["Only a few kinds of bond are examined in naming a mode's motion, so it may also stretch others.", "The magnetic order has less symmetry than the atoms, and the modes are averaged over its domains, so any splitting that it causes is left out.", "Scattering by magnons is left out.", "Wavevectors q are in the reciprocal axes of the conventional cell.", "The values leave out spin–orbit coupling.", "The remaining notes are on the crystal's structure and ground state.", "The gap in r²SCAN+U may be too narrow, but a U on Mo or W can also open a gap in a crystal that is really a metal.", "The magnetic orders were compared without spin–orbit coupling, which is strong on W, and can change which is lowest.", "r²SCAN+U can choose the wrong magnetic order, or give one to a crystal that really has none.", "A U can give moments to a compound with one d electron that really has none, as it does the metal SrVO₃, and VO₂, whose ions really pair.", "With a U, an order of the d orbitals can distort a crystal far more than it really does."], "caution": "Some of these results are doubtful; see the notes after them.", "values": {"lines_allowed_by_symmetry": 8, "strongest_line_cm-1": null, "strongest_line_percent_of_area": null, "strongest_line_efficiency_1e-9_per_cm_per_sr": null, "total_efficiency_1e-9_per_cm_per_sr": null, "lines": [{"frequency_cm-1": 62, "symmetry": "Eg", "kinetic_energy_and_motion": "O 87%"}, {"frequency_cm-1": 117, "symmetry": "Ag", "kinetic_energy_and_motion": "Sr 99%"}, {"frequency_cm-1": 151, "symmetry": "Eg", "kinetic_energy_and_motion": "Sr 86%"}, {"frequency_cm-1": 210, "symmetry": "Ag", "kinetic_energy_and_motion": "O 100%"}, {"frequency_cm-1": 380, "symmetry": "Ag", "kinetic_energy_and_motion": "O 99%"}, {"frequency_cm-1": 404, "symmetry": "Eg", "kinetic_energy_and_motion": "O 99%; stretches W–O"}, {"frequency_cm-1": 443, "symmetry": "Eg", "kinetic_energy_and_motion": "O 100%"}, {"frequency_cm-1": 825, "symmetry": "Ag", "kinetic_energy_and_motion": "O 100%; stretches W–O and Sc–O"}], "optical_modes_by_where_symmetry_allows_them": {"Raman": "4Ag + 4Eg", "infrared": "5Au + 5Eu"}}, "structure": {"cell": {"a": 5.735, "c": 13.625}, "sites": [["Sr", "6c", 0, 0, 0.251], ["Sc", "3a", 0, 0, 0], ["W", "3b", 0, 0, 0.5], ["O", "18f", 0.0079, 0.4502, 0.2467]], "relaxed_in": "r²SCAN+U (U = 3 eV on W)", "starting_structure": "a calculated one, made by putting other elements into a structure from the Materials Project or the Crystallography Open Database and relaxing it with the learned potential PET-OMat"}, "ground_state": {"method": "r²SCAN+U", "program": "dft", "energy_above_hull_meV_per_atom": 0, "magnetic_order": "antiferromagnetic"}, "notes_on_the_results": {"notes": ["The lines' areas aren't calculated. The DFT code gives a magnet's only in a GGA, and in PBEsol without a U this one has no gap, or almost none.", "Its harmonic spectrum, by frozen waves, has a mode of 236i cm⁻¹ at q = (0, 1/2, 1), so the crystal may distort at 0 K, and all of this is for the undistorted structure.", "The remaining notes are on the crystal's structure and ground state.", "The crystal's relaxation began in space group I4/m with 10 atoms in the primitive cell, and didn't keep that symmetry.", "The lowest calculated mixture of competing phases rests on the fitted energy of W, with which that metal's compounds are usually off by 0.1 eV for each of its atoms, and seldom by over 0.3. Alloys and other metal-rich compounds of W are left out in r²SCAN+U, and one of them might lower the mixture."]}, "run_times": {"this_property": ["r²SCAN+U finite-difference Γ-point phonons with their ground state (20 atoms, 108 k-points, spin-polarised): 26 min on 16 vCPUs (AMD EPYC).", "PBEsol single point (20 atoms, 32 k-points, spin-polarised): 38 s on 4 vCPUs (Intel Xeon).", "Together these used 7.1 vCPU-hours."]}}